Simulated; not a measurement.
{"formula": "C14H11CdClN4S", "space_group": "P-1", "property": "band gap under pressure", "method": {"name": "r²SCAN+rVV10, from cells of slightly less and more volume with the shape and atoms relaxed, at 0 K", "program": "dft", "known_error": "In our tests of r²SCAN on nine mostly stiff crystals without moments, the gap's dE/d ln V was on average 1.0 eV from the measured one and its dE/dP 7 meV per GPa, though a soft crystal's error per GPa can be many times that."}, "notes": ["Its molecules, chains or layers are only weakly bound to one another, so the modulus, and any slope per GPa, is rough.", "The remaining notes are on the crystal's structure and ground state.", "The gap in r²SCAN+rVV10 is typically 20 to 30% too narrow, by our tests."], "caution": "Some of these results are doubtful; see the notes after them.", "values": {"gap_slope_with_pressure_meV_per_GPa": 92.2, "gap_slope_with_log_volume_eV": -1.18, "least_direct_gap_slope_with_log_volume_eV": -0.84, "hydrostatic_bulk_modulus_GPa": 12.7}, "structure": {"cell": {"a": 8.266, "b": 9.539, "c": 10.586, "alpha": 69.95, "beta": 66.72, "gamma": 87.59}, "sites": [["Cd", "2i", 0.2241, 0.117, 0.3883], ["C", "2i", 0.117, 0.0307, 0.1036], ["C", "2i", 0.1258, 0.3368, 0.8321], ["C", "2i", 0.1366, 0.4791, 0.7362], ["C", "2i", 0.1669, 0.1907, 0.0705], ["C", "2i", 0.1678, 0.3161, 0.9531], ["C", "2i", 0.1922, 0.6029, 0.7597], ["C", "2i", 0.2329, 0.5834, 0.8766], ["C", "2i", 0.2485, 0.3876, 0.1022], ["C", "2i", 0.3033, 0.4683, 0.175], ["C", "2i", 0.3477, 0.6237, 0.1239], ["C", "2i", 0.3537, 0.4402, 0.3828], ["C", "2i", 0.3746, 0.0306, 0.6585], ["C", "2i", 0.3943, 0.6855, 0.2071], ["C", "2i", 0.3967, 0.593, 0.34], ["N", "2i", 0.215, 0.2374, 0.1579], ["N", "2i", 0.2206, 0.4411, 0.975], ["N", "2i", 0.3088, 0.3794, 0.3037], ["N", "2i", 0.3179, 0.0889, 0.57], ["H", "2i", 0.0221, 1.0027, 0.8198], ["H", "2i", 0.0847, 0.239, 0.8177], ["H", "2i", 0.1023, 0.4986, 0.6433], ["H", "2i", 0.1386, 0.0098, 0.0036], ["H", "2i", 0.1947, 0.9592, 0.1574], ["H", "2i", 0.202, 0.716, 0.6842], ["H", "2i", 0.276, 0.6772, 0.8942], ["H", "2i", 0.3475, 0.6976, 0.0208], ["H", "2i", 0.3538, 0.3611, 0.4848], ["H", "2i", 0.4283, 0.8055, 0.1692], ["H", "2i", 0.429, 0.6386, 0.4088], ["S", "2i", 0.4506, 0.9517, 0.784], ["Cl", "2i", 0.1019, 0.8412, 0.464]], "relaxed_in": "r²SCAN+rVV10", "starting_structure": "a measured one from the Crystallography Open Database"}, "ground_state": {"method": "r²SCAN+rVV10", "program": "dft", "energy_above_hull_meV_per_atom": 223, "band_gap_eV": 2.4, "magnetic_order": "none"}, "notes_on_the_results": {"notes": ["With 2% less and more volume (steps of 0.02 in ln V), and the shape and atoms relaxed, the pressure changes by +0.27 and −0.24 GPa, which is a bulk modulus of 12.7 GPa. Each 1% of volume changes a by 0.91%, b by −0.10% and c by 0.25%, and the angles too.", "The r²SCAN+rVV10 gap changes by +27 meV when squeezed and by −20 meV when stretched, so dE/d ln V is −1.18 eV and dE/dP is 92.2 meV per GPa.", "The least direct gap changes by +20 meV when squeezed and by −14 meV when stretched, so its dE/d ln V is −0.84 eV and its dE/dP is 65.7 meV per GPa.", "A slope of under 1 eV in the volume is within the method's error, so even its sign is unsure."]}, "run_times": {"this_property": ["r²SCAN+rVV10 relaxation in a fixed cell, 11 runs (64 atoms, 64 k-points): from 37 s (1 step) to 3.3 min (8 steps) on 16 vCPUs (AMD EPYC), summing to 26 min.", "r²SCAN+rVV10 single point with band energies, 3 runs (64 atoms, 18 k-points, bands at 65 k-points): 29 to 33 s each on 16 vCPUs (AMD EPYC), summing to 92 s.", "Together these used 7.3 vCPU-hours."]}}